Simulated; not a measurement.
{"material": "amorphous SiO₂/largely crystalline HfO₂ with an oxide layer of 75% Tc and 25% B", "family": "dipole layers between amorphous silica and largely crystalline hafnia", "design": {"dopant": "B", "codopant": "Tc", "share": 75}, "added_cations_1e14_per_cm2": {"B": 1.81, "Tc": 5.44}, "method": "Learned potentials made this structure. NEP89 quenched the two films, and PET-MAD relaxed them, and then, with every mass set to 25 u, melted the middle of the stack at 5000 K, held it at 3200 K for 4.5 ps, cooled it to 1400 K in 9 ps and then to 100 K, and relaxed it. r²SCAN at 500 eV (PAW, Γ point, dipole correction) then relaxed it for up to 12 steps, towards 0.12 eV/Å. Atoms tagged 0 stayed where the potentials put them, and those tagged 2 moved as one body. The undoped stacks' and crystalline oxides' values were calculated beforehand in the DFT code, with the same PAW files. A threshold shift is the vacuum step of a blank, which is the same stack with a layer of HfO₂, less this stack's. In trials with Tc alone, no chain of bonds joined the silica to the hafnia in 8 of 11 cells. The shift of such a cell is that of two separate faces with the oxide between them, and not of a bonded gate stack.", "check_against_measurements": "This method missed its check: for six elements, differences between mean shifts were 0.32 V off, where 0.25 was allowed and predicting no change gives 0.44. That supports a large change's direction, and not its size. The other quantities are unchecked. No measured shift was compared for B. No measured shift was compared for Tc.", "limits": "There is no silicon channel, gate metal or fixed charge, and the layer was put at the interface by hand. The potentials have no explicit long-range electrostatics. PET-MAD's energies favour large dipoles more than r²SCAN's do, so it probably exaggerates differences between layers. The slab's free faces can set its gap. The melt's height is fixed by an assumed volume for each oxide, which the added thickness mostly repeats.", "note": "This is one small glass. Its step scatters from glass to glass by 0.6 to 1.2 V, depending on the layer, so only the mean of many is a prediction. A state's shares are as the DFT code divides it among the atoms, and another division would give other shares.", "zero_of_the_shifts": "The blank only adds HfO₂ to HfO₂, which should shift nothing, yet its vacuum step lies 0.26 ± 0.05 V from that of the stack with no layer, for an unknown cause. So the zero of these shifts is unsure by about that much, and those from the blank were mostly more negative than the measured ones.", "r2SCAN": {"vacuum_step_hafnia_less_silica_eV": -0.009, "slab_gap_eV": 0.697, "highest_filled_state_shares": {"O": 0.93, "Si": 0.0, "Hf": 0.07, "B": 0.0, "Tc": 0.01}, "lowest_empty_state_shares": {"O": 0.5, "Si": 0.0, "Hf": 0.01, "B": 0.0, "Tc": 0.49}, "threshold_shift_V": -1.613, "largest_force_left_eV_per_angstrom": 0.34, "dopants": {"B": {"effective_coordination_number": 2.49, "oxygen_bond_angstrom": 1.315, "share_of_its_oxygens_on_Si": 0.6, "share_of_its_oxygens_on_Hf": 0.2}, "Tc": {"effective_coordination_number": 3.87, "oxygen_bond_angstrom": 1.71, "share_of_its_oxygens_on_Si": 0.08, "share_of_its_oxygens_on_Hf": 0.46}}, "Si_O_Si_bridges": 45, "oxygens_on_one_Si": 6, "O_O_bonds": 0}, "structure_from_the_learned_potentials": {"cell_angstrom": [10.5, 10.5, 31.0], "elements": "O Si O Si O O O Si Si Si Si O O O O O O O Si O O O O O O O O Si Si O O O Si Si Si Si O O O O O Si O Si Si O O Si O O O Si Si Si O O Si O O O O O O O O O O Si Si O O Si O O O O Hf O Hf O Hf O O O O O O O Hf O O O O Hf O Hf Hf Hf Hf Hf O O O O O O O O Hf Hf O O O O O O O O Hf Hf O O Hf O Hf O O Hf O Hf O Hf O O Hf O Hf O Hf Hf O Hf O O O O O O O B O O O Tc O Tc Tc O O Tc O O O O O O O O O O O O Tc Tc B O", "tags": "11100011011101111000110011011101001011001111000111100000000100000100000112211211111112122112122122112222121111211122211212222222211211212212112211111111111111111111111111111111", "positions_angstrom": [[8.918, 9.488, 14.796], [3.306, 2.162, 11.802], [6.375, 2.341, 9.722], [8.991, 2.382, 6.141], [5.299, 9.043, 7.04], [9.316, 6.219, 5.055], [2.345, 1.111, 12.55], [8.988, 2.129, 11.199], [4.609, 7.704, 7.623], [2.098, 4.816, 11.137], [6.163, 2.562, 11.334], [1.64, 0.001, 9.94], [9.418, 9.768, 7.403], [10.215, 1.556, 12.063], [7.069, 5.273, 9.384], [3.126, 6.065, 11.258], [4.462, 5.06, 9.314], [3.86, 3.095, 7.928], [1.38, 1.75, 6.5], [6.755, 5.609, 5.048], [2.737, 3.66, 12.073], [4.345, 7.708, 9.242], [10.026, 8.776, 5.054], [5.055, 3.831, 5.789], [5.828, 4.138, 11.443], [0.545, 5.129, 11.472], [8.08, 2.36, 7.495], [5.759, 5.264, 10.285], [3.439, 7.534, 10.6], [1.95, 8.011, 10.31], [10.437, 7.407, 7.253], [7.569, 2.108, 12.027], [5.292, 5.45, 5.721], [2.692, 6.386, 6.072], [2.668, 0.926, 9.158], [8.342, 5.941, 8.681], [5.902, 6.617, 11.181], [9.659, 5.663, 9.602], [0.071, 2.704, 6.413], [8.96, 0.892, 5.437], [1.986, 4.35, 9.57], [0.824, 0.571, 12.721], [6.369, 9.985, 15.249], [0.928, 9.211, 10.523], [9.948, 10.167, 5.904], [8.339, 5.241, 7.24], [8.464, 3.611, 5.222], [7.484, 1.567, 8.793], [8.722, 1.267, 9.826], [0.6, 9.59, 12.056], [4.892, 1.865, 12.081], [4.161, 2.634, 6.406], [5.199, 0.071, 7.555], [8.218, 5.172, 5.621], [0.951, 0.298, 5.902], [2.693, 2.35, 5.735], [10.4, 7.28, 5.622], [2.547, 5.174, 7.165], [3.906, 0.121, 8.533], [10.128, 8.781, 9.706], [8.208, 7.57, 8.522], [5.4, 6.366, 7.088], [3.919, 6.022, 5.038], [6.625, 0.3, 8.263], [1.715, 1.569, 8.063], [3.204, 1.992, 10.209], [4.995, 1.237, 6.429], [9.597, 8.398, 8.252], [3.162, 4.442, 8.493], [3.12, 7.67, 6.966], [1.366, 6.71, 5.22], [5.408, 7.456, 12.452], [5.081, 3.881, 19.905], [1.837, 9.69, 25.958], [1.838, 6.192, 25.962], [0.188, 6.153, 22.305], [4.315, 4.305, 21.75], [1.836, 2.69, 25.958], [6.545, 9.506, 20.385], [0.092, 9.61, 22.362], [4.237, 1.073, 21.784], [2.373, 7.569, 21.073], [0.528, 0.9, 20.503], [4.956, 6.198, 22.183], [5.485, 9.703, 22.261], [4.242, 4.442, 23.949], [6.596, 2.038, 17.564], [9.492, 4.448, 23.947], [2.988, 7.941, 25.534], [5.661, 0.95, 20.154], [2.18, 9.288, 18.872], [9.496, 7.94, 23.949], [2.918, 2.643, 22.139], [2.985, 0.94, 25.531], [6.763, 0.943, 24.145], [1.087, 6.109, 20.53], [0.402, 9.69, 24.429], [5.653, 6.192, 24.433], [4.158, 8.056, 21.78], [8.98, 7.845, 21.741], [9.489, 0.947, 23.946], [1.517, 4.442, 24.144], [9.529, 9.694, 25.897], [9.527, 2.694, 25.898], [8.15, 6.02, 21.97], [9.53, 6.192, 25.904], [2.32, 8.838, 16.174], [2.946, 9.956, 21.796], [1.296, 9.474, 20.793], [9.166, 4.372, 21.906], [6.767, 4.443, 24.143], [3.196, 1.717, 19.862], [5.43, 2.689, 22.356], [2.553, 4.716, 20.724], [4.239, 0.942, 23.948], [7.09, 6.192, 25.961], [4.28, 9.693, 25.906], [1.323, 0.65, 16.914], [0.428, 9.576, 15.678], [8.234, 0.942, 25.53], [3.866, 7.223, 17.798], [4.28, 6.189, 25.902], [8.239, 7.941, 25.533], [1.522, 7.941, 24.142], [2.985, 4.44, 25.532], [7.086, 2.694, 25.959], [6.77, 7.94, 24.144], [5.649, 2.693, 24.432], [7.088, 9.69, 25.959], [9.385, 1.05, 21.848], [4.856, 8.521, 20.012], [5.65, 9.691, 24.433], [0.237, 2.722, 22.347], [9.987, 8.386, 17.141], [0.4, 2.692, 24.429], [8.233, 2.635, 21.688], [8.237, 4.442, 25.532], [1.514, 0.941, 24.142], [1.505, 2.809, 20.714], [0.402, 6.193, 24.433], [7.589, 7.896, 20.352], [4.861, 2.285, 18.918], [4.244, 7.947, 23.951], [4.276, 2.691, 25.901], [1.401, 3.136, 15.653], [8.171, 9.989, 21.599], [8.659, 6.179, 18.423], [5.011, 6.518, 13.722], [10.484, 4.341, 20.355], [9.996, 4.814, 10.621], [6.96, 4.446, 14.433], [8.872, 7.113, 13.436], [3.638, 2.385, 17.128], [3.323, 8.795, 17.646], [9.08, 0.868, 16.583], [7.345, 8.773, 14.634], [1.892, 2.3, 17.009], [4.588, 9.909, 17.48], [6.554, 8.499, 12.991], [9.987, 6.64, 17.526], [10.425, 7.92, 20.292], [1.22, 3.031, 18.406], [0.626, 0.413, 14.297], [0.539, 7.914, 14.446], [9.292, 3.659, 10.778], [9.943, 5.764, 16.099], [4.33, 3.732, 14.289], [0.963, 6.2, 18.365], [4.168, 8.319, 11.841], [8.828, 1.678, 19.191], [5.189, 5.247, 16.347], [7.171, 7.505, 15.709], [7.989, 1.023, 17.887], [5.39, 4.966, 14.703], [9.976, 7.458, 13.888], [7.427, 9.966, 18.392]]}, "structure_after_r2SCAN": {"cell_angstrom": [10.5, 10.5, 31.0], "elements": "O Si O Si O O O Si Si Si Si O O O O O O O Si O O O O O O O O Si Si O O O Si Si Si Si O O O O O Si O Si Si O O Si O O O Si Si Si O O Si O O O O O O O O O O Si Si O O Si O O O O Hf O Hf O Hf O O O O O O O Hf O O O O Hf O Hf Hf Hf Hf Hf O O O O O O O O Hf Hf O O O O O O O O Hf Hf O O Hf O Hf O O Hf O Hf O Hf O O Hf O Hf O Hf Hf O Hf O O O O O O O B O O O Tc O Tc Tc O O Tc O O O O O O O O O O O O Tc Tc B O", "tags": "11100011011101111000110011011101001011001111000111100000000100000100000112211211111112122112122122112222121111211122211212222222211211212212112211111111111111111111111111111111", "positions_angstrom": [[8.637, 9.621, 15.012], [3.282, 2.142, 11.829], [6.358, 2.339, 9.721], [8.991, 2.382, 6.141], [5.299, 9.043, 7.04], [9.316, 6.219, 5.055], [2.313, 1.11, 12.6], [8.97, 2.139, 11.192], [4.609, 7.704, 7.623], [2.085, 4.798, 11.133], [6.141, 2.56, 11.336], [1.634, -0.02, 9.937], [9.418, 9.768, 7.403], [10.216, 1.574, 12.022], [7.067, 5.286, 9.391], [3.102, 6.054, 11.245], [4.459, 5.069, 9.306], [3.86, 3.095, 7.928], [1.38, 1.75, 6.5], [6.755, 5.609, 5.048], [2.724, 3.649, 12.072], [4.32, 7.71, 9.239], [10.026, 8.776, 5.054], [5.055, 3.831, 5.789], [5.806, 4.137, 11.439], [0.53, 5.095, 11.46], [8.08, 2.36, 7.495], [5.75, 5.264, 10.284], [3.41, 7.529, 10.598], [1.917, 8.005, 10.344], [10.437, 7.407, 7.253], [7.555, 2.128, 12.02], [5.292, 5.45, 5.721], [2.692, 6.386, 6.072], [2.658, 0.914, 9.164], [8.342, 5.941, 8.681], [5.877, 6.617, 11.181], [9.662, 5.663, 9.591], [0.071, 2.704, 6.413], [8.96, 0.892, 5.437], [1.989, 4.325, 9.568], [0.776, 0.594, 12.772], [6.0, 9.679, 15.361], [0.905, 9.218, 10.555], [9.948, 10.167, 5.904], [8.339, 5.241, 7.24], [8.464, 3.611, 5.222], [7.475, 1.572, 8.793], [8.707, 1.269, 9.824], [0.582, 9.613, 12.089], [4.874, 1.867, 12.097], [4.161, 2.634, 6.406], [5.199, 0.071, 7.555], [8.218, 5.172, 5.621], [0.951, 0.298, 5.902], [2.693, 2.35, 5.735], [10.4, 7.28, 5.622], [2.547, 5.174, 7.165], [3.906, 0.121, 8.533], [10.118, 8.786, 9.711], [8.208, 7.57, 8.522], [5.4, 6.366, 7.088], [3.919, 6.022, 5.038], [6.625, 0.3, 8.263], [1.715, 1.569, 8.063], [3.189, 1.964, 10.233], [4.995, 1.237, 6.429], [9.597, 8.398, 8.252], [3.162, 4.442, 8.493], [3.12, 7.67, 6.966], [1.366, 6.71, 5.22], [5.375, 7.459, 12.45], [4.921, 3.708, 20.305], [1.769, 9.625, 26.407], [1.77, 6.127, 26.411], [0.13, 6.116, 22.728], [4.243, 4.232, 22.163], [1.767, 2.624, 26.407], [6.514, 9.485, 20.902], [0.074, 9.56, 22.788], [4.175, 1.004, 22.262], [2.309, 7.546, 21.418], [0.359, 0.853, 20.872], [4.86, 6.126, 22.606], [5.411, 9.645, 22.722], [4.174, 4.377, 24.398], [6.525, 1.975, 17.895], [9.423, 4.382, 24.396], [2.919, 7.875, 25.983], [5.481, 0.853, 20.577], [2.051, 9.295, 19.152], [9.427, 7.874, 24.398], [2.853, 2.558, 22.507], [2.916, 0.875, 25.98], [6.694, 0.877, 24.594], [1.002, 6.078, 20.95], [0.333, 9.625, 24.878], [5.584, 6.126, 24.882], [4.083, 7.99, 22.2], [8.93, 7.786, 22.192], [9.42, 0.881, 24.395], [1.449, 4.377, 24.593], [9.46, 9.629, 26.346], [9.458, 2.629, 26.347], [8.084, 5.957, 22.391], [9.462, 6.126, 26.353], [2.171, 9.388, 16.39], [2.878, 9.914, 22.164], [1.215, 9.438, 21.194], [9.097, 4.306, 22.342], [6.698, 4.378, 24.592], [2.972, 1.671, 20.148], [5.362, 2.626, 22.798], [2.452, 4.672, 21.189], [4.17, 0.876, 24.397], [7.021, 6.126, 26.41], [4.211, 9.628, 26.355], [1.138, 1.104, 17.066], [0.149, 10.001, 15.956], [8.165, 0.877, 25.979], [3.988, 7.81, 17.736], [4.211, 6.124, 26.351], [8.17, 7.876, 25.982], [1.454, 7.876, 24.591], [2.916, 4.374, 25.981], [7.017, 2.628, 26.408], [6.701, 7.875, 24.593], [5.58, 2.628, 24.881], [7.02, 9.625, 26.408], [9.331, 0.976, 22.325], [4.888, 8.427, 20.49], [5.582, 9.625, 24.882], [0.174, 2.658, 22.782], [10.06, 8.619, 17.452], [0.331, 2.627, 24.878], [8.205, 2.547, 21.998], [8.168, 4.377, 25.981], [1.445, 0.876, 24.591], [1.41, 2.774, 21.123], [0.333, 6.128, 24.882], [7.588, 7.895, 20.764], [4.669, 2.132, 19.29], [4.176, 7.882, 24.4], [4.207, 2.626, 26.35], [1.348, 3.711, 16.087], [8.099, 9.91, 22.176], [8.573, 6.449, 18.589], [4.935, 6.51, 13.703], [10.393, 4.314, 20.778], [9.983, 4.802, 10.606], [6.83, 4.435, 14.52], [8.88, 7.372, 13.609], [3.532, 2.678, 17.451], [3.164, 9.253, 17.839], [9.0, 0.761, 16.857], [7.202, 8.686, 14.742], [1.796, 2.702, 17.334], [4.276, 10.543, 17.965], [6.527, 8.467, 13.021], [9.991, 6.866, 17.828], [10.355, 7.893, 20.711], [1.174, 3.295, 18.801], [0.459, 0.539, 14.338], [0.414, 8.283, 14.775], [9.254, 3.667, 10.757], [10.021, 6.064, 16.357], [4.189, 3.764, 14.41], [0.872, 6.308, 18.748], [4.143, 8.319, 11.832], [8.932, 2.196, 19.219], [5.067, 5.401, 16.373], [7.164, 7.344, 15.73], [8.026, 1.179, 18.246], [5.27, 5.002, 14.759], [9.939, 7.763, 14.138], [7.66, 10.243, 19.126]]}, "run_times": ["melt and quench of 2 cells with the learned potential PET-MAD, 64 runs (176 atoms): 3,810 to 7,221 s each on 4 vCPUs (AMD EPYC).", "r²SCAN relaxation, 127 runs (176 atoms): 197 to 989 s each on 16 vCPUs (AMD EPYC, Intel Xeon).", "HSE06 single point, 3 runs (176 atoms): 1,290 to 1,454 s each on 16 vCPUs (AMD EPYC, Intel Xeon)."]}